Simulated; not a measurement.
{"formula": "KCoF3", "space_group": "Pm-3m", "property": "a calculation that gave no result", "of": "the optical frequencies, with the atoms that move in each", "method": {"name": "lattice dynamics at Γ, starting from the crystal as relaxed in vdW-DF-cx", "program": "VASP 6.6.1", "in_general": "The harmonic frequencies at the zone centre of the primitive cell are calculated in the ground state's own method and magnetic order, for a metal or an insulator. They leave out the longitudinal shift, anharmonicity and the rest of the zone, so they can't show that a crystal is stable. Against 15 or more crystals' measurements, r²SCAN's and HSE06's highest frequency was typically 2 or 3% off, more if soft. Our DFT code gives the force constants, or VASP the forces on displaced atoms, from which our own scripts take them. The scripts impose the crystal's symmetry and the acoustic sum rule, and find the modes."}, "notes": ["Its times may leave out other runs that it had begun."], "structure": {"cell": {"a": 4.056}, "sites": [["K", "1a", 0, 0, 0], ["Co", "1b", 0.5, 0.5, 0.5], ["F", "3c", 0, 0.5, 0.5]], "relaxed_in": "vdW-DF-cx", "starting_structure": "a measured one from the Crystallography Open Database"}, "notes_on_the_results": {"notes": ["VASP's forces in the displaced cells contradict one another, since two force constants that have to be equal differ by 5.4 eV/Å²."]}, "run_times": {"this_calculation": ["VASP, vdW-DF-cx forces in one displaced cell for Γ phonons, 4 runs (10 atoms, 7×7×7 k-mesh, spin-polarised): 7.0 to 23 min each on 16 vCPUs, summing to 55 min."]}}